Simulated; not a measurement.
{"title": "Diffusion of Os through orthorhombic MoN, by Mo vacancies", "series": ["Guests in orthorhombic MoN, on the Mo site", "Os in conducting nitrides, on a metal's site"], "method": "Plane-wave PAW DFT in our DFT code, in a neutral periodic cell of the ideal crystal, of fixed size, at 0 K, with no zero-point energy or spin–orbit coupling. The learned potential PET-OMat-S 1.0 proposed starting structures, and gives none of the values. r²SCAN relaxed them with quicker settings: a 2×2×2 k-mesh, a smearing of 0.2 eV, coarser grids, larger cores for a host's late metals, and plane waves that fade out around 390 eV. r²SCAN's energies are single points at those structures, on a 7×7×6 mesh (interpolated from a coarser one) with that cutoff at 570 eV and a search for lower electronic and magnetic states, and are extrapolated from a smearing of 0.1 eV to none. PBEsol, RPBE and optB86b-vdW gave single points on the coarse mesh, with spin only where r²SCAN has moments and with those structures stretched to each one's own lattice, and take r²SCAN's correction for the mesh.", "search": "The potential found 21 forms and tried 132 paths between them. r²SCAN then made 21 relaxations, screened the saddles that could matter by single points, and made 25 climbing-image elastic bands, from bent starts. No saddle's vibrations were calculated. The search allows one vacancy, within 4.8 Å of the guest, and at most one host atom on a wrong site, so it leaves out clusters of vacancies. This is diffusion through the perfect lattice, while in a real film grain boundaries are often much faster.", "definitions": "The migration barrier is the highest saddle of the lowest path found on which the guest can travel without end, over the defect's lowest form. The pair has to travel as a whole, so the vacancy must also get round the guest, or leave it and come back. A binding energy is positive where the two attract. The activation energies are the highest saddle over the lone guest on its site, with and without the cost of making the vacancy, and hold at low temperature while few guests are paired. But where a vacancy costs less than the binding energy, most guests on these sites are paired in equilibrium, so the one with equilibrium vacancies counts from the pair, and equals the migration barrier. Clusters aren't allowed for. A guest that prefers another sort of site has to pay that difference too. A removed host atom goes to a reservoir at either of two limits. Each is where the host meets that pure element (body-centred cubic Mo; N₂ gas) or, if that comes first, where the other element's vacancies cost nothing. Each method has its own limits, which are named as in r²SCAN. These are outer bounds, which ignore antisites, the host's other compounds and any that the guest would form. A relaxation volume is by how much the defect would swell the crystal at a fixed shape (which the bulk modulus also assumes), and directions are on the conventional cell's three axes.", "known_errors": "Against measurements, the main method's activation energies with equilibrium vacancies, taken at a pure element's chemical potential or midway between the two and not at these records' narrower limits, were 51% off on average (2.25 eV, and at worst 101% too high, for Mo in MoSi₂) for 10 cases in TiC, ZrC, NbC, NiAl, MoSi₂, TiSi₂, CoSi₂ and TiN, and 9 were too high. That misses our mark for the values. The other functionals erred alike. The cell's size and the search's limits explain a part. The rest, which wasn't tested, is probably that real samples are off stoichiometry, and diffuse by clusters of defects or along boundaries. So diffusion in a real film may be many decades faster. The barrier wasn't checked apart from the other terms. In tests, a final mesh 1.6 times as dense moved 9 barriers by 0.01 eV on average (0.4% of their size, and 0.03 eV at most), and 21 vacancies' formation energies by 0.03 eV on average (1.4% of their size, and 0.13 eV at most). Cells of twice the size moved 14 barriers by 0.09 eV on average (3.0% of their size, and 0.39 eV at most), and 12 vacancies' formation energies by 0.07 eV on average (2.3% of their size, and 0.29 eV at most). VASP in our DFT code's place moved 7 barriers by 0.01 eV on average (0.3% of their size, and 0.02 eV at most), and 4 vacancies' formation energies by 0.01 eV on average (0.3% of their size, and 0.02 eV at most). The search can miss a lower path or form. Of 53 routes that a test searched again, twice as hard and with other potentials, 4 ended with a saddle or a resting form over 0.1 eV lower, and 2 with one that much higher, by up to 23% of the barrier. Binding energies are less sure in proportion. The denser mesh moved 7 of them by 0.03 eV on average (9% of their size, and 0.06 eV at most), and the larger cells moved 10 by 0.04 eV (10%, and 0.14 eV at most).", "doubts": ["Some of these results are doubtful; see the notes after them."], "host": {"name": "orthorhombic MoN", "structure": "MnP type, a distortion of the NiAs stacking, as a model of the hexagonal δ phase, which is unstable at 0 K in r²SCAN", "space_group": "Pnma (62)", "r²SCAN lattice constants, Å": [5.619, 2.854, 5.016], "r²SCAN bulk modulus, GPa": 355, "supercell": "96 sites, at least 10.24 Å from their images", "formation energy, eV per atom": {"r²SCAN": -0.51, "PBEsol": -0.6, "RPBE": -0.22, "optB86b-vdW": -0.59}, "r²SCAN mean Bader charges, e": {"Mo": 1.48, "N": -1.48}, "r²SCAN chemical potentials, in eV from the pure elements'": {"Mo-rich": {"Mo": 0.0, "N": -1.03}, "N-rich": {"Mo": -1.03, "N": 0.0}}}, "values": {"migration barrier, eV": {"r²SCAN": 2.85, "PBEsol": 3.31, "RPBE": 2.88, "optB86b-vdW": 3.15}, "vacancy's formation energy, eV": {"against pure Mo": {"r²SCAN": 1.04, "PBEsol": 1.07, "RPBE": 0.53, "optB86b-vdW": 1.08}, "Mo-rich": {"r²SCAN": 1.04, "PBEsol": 1.07, "RPBE": 0.53, "optB86b-vdW": 1.08}, "N-rich": {"r²SCAN": 0.01, "PBEsol": 0.0, "RPBE": 0.09, "optB86b-vdW": 0.0}}, "activation energy with equilibrium vacancies, eV": {"Mo-rich": {"r²SCAN": 3.52, "PBEsol": 4.0, "RPBE": 3.05, "optB86b-vdW": 3.86}, "N-rich": {"r²SCAN": 2.85, "PBEsol": 3.31, "RPBE": 2.88, "optB86b-vdW": 3.15}}, "binding energy of the lowest pair, eV": {"r²SCAN": 0.36, "PBEsol": 0.38, "RPBE": 0.35, "optB86b-vdW": 0.37}, "activation energy at a fixed concentration of vacancies, eV": {"r²SCAN": 2.49, "PBEsol": 2.93, "RPBE": 2.53, "optB86b-vdW": 2.78}, "r²SCAN binding energy of a pair 4.04 Å apart, partly with the quicker settings, eV": 0.06, "the path's highest hop that moves the guest": {"in which": "the guest moves 1.32 Å", "its top over the lowest pair, eV": {"r²SCAN": 1.72, "PBEsol": 1.77, "RPBE": 1.44, "optB86b-vdW": 1.67}}, "directions": "That barrier is for travel along [1 0 0] or any equivalent. A vacancy that goes further than 4.8 Å from the guest wasn't tried, and might open more directions at that barrier.", "migration barrier in all three dimensions (an upper bound), eV": {"r²SCAN": 2.86, "PBEsol": 3.31, "RPBE": 2.89, "optB86b-vdW": 3.15}, "agreement": "r²SCAN, PBEsol, RPBE and optB86b-vdW put the migration barrier from 2.85 to 3.31 eV, a spread of 16% of r²SCAN's value."}, "rates": {"about": "Each is log₁₀ of a rate in s⁻¹, as ν exp(−E/kT) with that functional's energy. ν is 4.5 THz, the frequency in a sine-shaped well of the limiting hop's r²SCAN height, length and mass. That leaves out the entropy and the number of equivalent hops, which can add two or more decades, and an error of 0.1 eV is 0.75 decades at 400 °C.", "one pair's passages over the highest saddle": {"100 °C": {"r²SCAN": -25.8, "PBEsol": -32.1, "RPBE": -26.2, "optB86b-vdW": -29.9}, "400 °C": {"r²SCAN": -8.7, "PBEsol": -12.1, "RPBE": -8.9, "optB86b-vdW": -11.0}, "800 °C": {"r²SCAN": -0.7, "PBEsol": -2.9, "RPBE": -0.9, "optB86b-vdW": -2.2}}}, "the lowest form, in r²SCAN": {"form": "The guest is on a site of Mo, 0.12 Å from its centre. Empty site: Mo (2.7 Å from the guest).", "guest's nearest atoms' distances, Å": {"N": [2.08, 2.08, 2.09, 2.27, 2.28, 2.28], "Mo": [2.68, 2.69]}, "guest's Bader charge, e": 1.13, "guest's Bader volume, Å³": 12.6, "guest's moment, μB": 0.0, "relaxation volume, Å³": -6.0, "atoms around the guest (x y z from it, Å)": "N 1.22 1.38 -0.96; N 1.18 -1.44 -0.94; N 1.29 -0.02 1.64; N -1.62 1.40 0.74; N -1.40 -0.01 -1.79; N -1.60 -1.46 0.72; Mo -0.11 1.47 2.24; Mo -0.11 -1.52 2.22; Mo -0.11 2.78 0.00; Mo -0.11 -2.92 -0.01; Mo -2.94 0.00 -0.28; Mo -0.08 1.45 -2.75; Mo -0.09 -1.50 -2.76; N 1.41 2.83 1.49"}, "the highest saddle, in r²SCAN": {"on a hop in which": "an atom of Mo moves 2.61 Å", "that atom's nearest atoms' distances, Å": {"N": [1.98, 2.0, 2.33, 2.35], "Mo": [2.52]}, "guest's nearest atoms' distances, Å": {"N": [2.1, 2.12, 2.14, 2.18, 2.21, 2.22], "Mo": [2.67, 2.68]}, "guest's Bader charge, e": 1.14, "guest's Bader volume, Å³": 12.2, "guest's moment, μB": 0.03, "relaxation volume, Å³": -1.9, "atoms around the guest (x y z from it, Å)": "N -1.02 -0.12 -1.83; N -1.36 -1.47 0.69; N -1.46 1.41 0.68; N 1.53 -0.01 1.56; N 1.39 1.40 -1.00; N 1.36 -1.46 -0.97; Mo 0.07 1.49 2.22; Mo 0.08 -1.52 2.21; Mo 0.05 2.75 -0.05; Mo 2.88 -0.04 -0.29; Mo 0.05 -2.93 -0.02; Mo 0.02 1.48 -2.83; Mo 0.11 -1.55 -2.81; Mo -2.87 0.54 -1.45; N -1.20 -0.01 3.19"}, "path": {"about": "Energies here are r²SCAN's with the quicker settings, over form A, which is the lowest with the final ones. These hops can be repeated without end, and each round advances the guest by 2.81 Å along [1 0 0] on average.", "forms": {"A": {"energy, eV": 0.0, "form": "The guest is on a site of Mo, 0.12 Å from its centre. Empty site: Mo (2.7 Å from the guest)."}, "B": {"energy, eV": 0.33, "form": "The guest is on a site of Mo, 0.03 Å from its centre. Empty site: Mo (4.0 Å from the guest)."}, "C": {"energy, eV": 2.29, "form": "The guest is on a site of Mo, 0.07 Å from its centre. Empty or shared sites: Mo (3.2 Å from the guest), Mo (4.1 Å from the guest). An atom of Mo (3.4 Å from the guest) lies off the sites, 1.9 Å from an atom of N."}, "D": {"energy, eV": 0.3, "form": "The guest is on a site of Mo, 0.08 Å from its centre. Empty site: Mo (3.1 Å from the guest)."}, "E": {"energy, eV": 2.24, "form": "The guest is on a site of Mo, 0.06 Å from its centre. Empty or shared sites: Mo (3.2 Å from the guest), Mo (4.1 Å from the guest). An atom of Mo (3.4 Å from the guest) lies off the sites, 1.9 Å from an atom of N."}, "F": {"energy, eV": 0.36, "form": "The guest is on a site of Mo, 0.03 Å from its centre. Empty site: Mo (4.0 Å from the guest)."}, "G": {"energy, eV": 0.11, "form": "The guest is on a site of Mo, 0.12 Å from its centre. Empty site: Mo (2.7 Å from the guest)."}, "H": {"energy, eV": 1.31, "form": "The guest lies off the sites, 1.38 Å from the nearest. Empty sites: Mo (1.4 Å from the guest), Mo (1.4 Å from the guest)."}}, "hops": [{"from": "A", "to": "B", "in which": "an atom of Mo moves 2.6 Å", "top, eV": 2.82}, {"from": "B", "to": "C", "in which": "an atom of Mo moves 1.26 Å", "top, eV": 2.4}, {"from": "C", "to": "D", "in which": "an atom of Mo moves 1.35 Å", "top, eV": 2.64}, {"from": "D", "to": "E", "in which": "an atom of Mo moves 1.26 Å", "top, eV": 2.31}, {"from": "E", "to": "F", "in which": "an atom of Mo moves 1.34 Å", "top, eV": 2.64}, {"from": "F", "to": "G", "in which": "an atom of Mo moves 2.61 Å", "top, eV": 2.86}, {"from": "G", "to": "H", "in which": "the guest moves 1.27 Å", "top, eV": 1.51}, {"from": "H", "to": "A", "in which": "the guest moves 1.32 Å", "top, eV": 1.68}]}, "notes_on_the_results": {"doubts": ["With the quicker settings the perfect supercell distorts by itself, and gains 0.07 eV. Its defects may distort it differently, so their energies are uncertain by about that much."]}, "run_times": ["r²SCAN relaxation of the perfect supercell, in our DFT code (96 atoms): 48 s on 16 vCPUs (AMD EPYC).", "r²SCAN single points at the full cutoff, on the fine mesh with a search for lower electronic states, and on the coarse mesh, in our DFT code, 2 runs (95 to 96 atoms): 927 to 1,154 s each on 16 vCPUs (Intel Xeon).", "single points in PBEsol, RPBE, optB86b-vdW, in our DFT code, 2 runs (95 to 96 atoms): 85 to 281 s each on 8 vCPUs (AMD EPYC, Intel Xeon).", "relaxations of a reference crystal or molecule in each functional, in our DFT code, 8 runs (1 to 8 atoms): 7 to 289 s each on 8 vCPUs (AMD EPYC, Intel Xeon).", "a search for forms and paths with the learned potential PET-OMat-S 1.0, which only proposes structures (95 atoms): 869 s on 8 vCPUs (Intel Xeon).", "a stretch of the search for the lowest path, which is many r²SCAN relaxations and elastic bands, in our DFT code (95 atoms): 1,301 s on one H100.", "r²SCAN single points at the full cutoff, on the fine mesh with a search for lower electronic states, and on the coarse mesh, in our DFT code, 9 runs (95 to 96 atoms): 23 to 43 s each on one H100.", "single points in PBEsol, RPBE, optB86b-vdW, in our DFT code, 2 runs (95 to 96 atoms): 10 to 172 s each on one H100.", "a search for single sites' forms with the learned potential PET-OMat-S 1.0, which only proposes structures, 2 runs (95 to 96 atoms): 41 to 493 s each on 4 vCPUs (AMD EPYC).", "r²SCAN relaxations of one site, in our DFT code, 2 runs (95 to 96 atoms): 68 to 177 s each on 8 vCPUs (AMD EPYC, AMD EPYC 9755)."]}